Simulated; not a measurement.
{"formula": "C6H10N8O5", "space_group": "P-1", "property": "effective masses", "method": {"name": "r²SCAN+rVV10 without spin–orbit coupling or phonons, as the bare bands' conductivity masses, averaged over each edge's carriers at 300 K", "program": "The DFT code and BoltzTraP2 26.3.1"}, "notes": ["A carrier's mass is the harmonic mean over directions.", "The distance to the next band is the least at one k-point, among the states within 0.1 eV of the edge.", "A density-of-states mass gives the effective density of states at 300 K, and can lie under the conductivity mass where a band isn't parabolic.", "Values are capped at 50 mₑ. A heavier mass is only rough, and the interpolation's noise can make it far too light.", "Coordinates of k are in the reciprocal axes of the conventional cell.", "The remaining notes are on the crystal's structure and ground state.", "In a crystal of molecules, the gap in r²SCAN+rVV10 was typically 35 to 45% narrower than by G₀W₀ in our tests."], "structure": {"cell": {"a": 6.339, "b": 6.928, "c": 11.987, "alpha": 94.15, "beta": 105.53, "gamma": 99.66}, "sites": [["C", "2i", 0.2276, 0.0813, 0.1642], ["C", "2i", 0.2393, 0.6671, 0.4973], ["C", "2i", 0.2438, 0.5145, 0.404], ["C", "2i", 0.2437, 0.7977, 0.6693], ["C", "2i", 0.2478, 0.2904, 0.0386], ["C", "2i", 0.2524, 0.4831, 0.9918], ["H", "2i", 0.2096, 0.8545, 0.265], ["H", "2i", 0.2181, 0.0913, 0.3311], ["H", "2i", 0.2171, 0.3874, 0.2085], ["H", "2i", 0.2328, 0.0777, 0.6134], ["H", "2i", 0.2498, 0.9608, 0.8189], ["H", "2i", 0.2554, 0.8422, 0.0495], ["H", "2i", 0.257, 0.7081, 0.8289], ["H", "2i", 0.2738, 0.4953, 0.6423], ["H", "2i", 0.3159, 0.3424, 0.7892], ["H", "2i", 0.5015, 0.3308, 0.725], ["O", "2i", 0.233, 0.5721, 0.3047], ["O", "2i", 0.2447, 0.6223, 0.0623], ["O", "2i", 0.2545, 0.3456, 0.431], ["O", "2i", 0.2648, 0.4912, 0.8896], ["O", "2i", 0.3406, 0.2996, 0.7139], ["N", "2i", 0.2108, 0.0005, 0.2589], ["N", "2i", 0.2227, 0.8498, 0.485], ["N", "2i", 0.2244, 0.9298, 0.5923], ["N", "2i", 0.2252, 0.2716, 0.1479], ["N", "2i", 0.2498, 0.9933, 0.0656], ["N", "2i", 0.2524, 0.6283, 0.6093], ["N", "2i", 0.2523, 0.826, 0.7807], ["N", "2i", 0.2625, 0.1233, 0.9864]], "relaxed_in": "r²SCAN+rVV10", "starting_structure": "a measured one from the Crystallography Open Database"}, "values": {"electron_mass_mₑ": 8.9, "electron_masses_by_direction_mₑ": {"at 13° from a": 4.8, "at 14° from the normal to the ac plane": 9.1, "at 3° from the normal to the ab plane": 45}, "electron_density_of_states_mass_mₑ": 7.9, "effective_density_of_conduction_states_at_300_K_per_cm3": 5.6e+20, "conduction_bottom_at": "zone-boundary point k = (0, 0.5, 0)", "distance_to_the_next_conduction_band_eV": 0.01, "hole_mass_mₑ": 6.6, "hole_masses_by_direction_mₑ": {"at 20° from [11−1]": 3.3, "at 30° from [101]": 7.6, "at 23° from [1−1−1]": "over 50"}, "hole_density_of_states_mass_mₑ": 7.7, "effective_density_of_valence_states_at_300_K_per_cm3": 5.3e+20, "valence_top_at": "zone-boundary point k = (0.5, −0.5, 0)", "distance_to_the_next_valence_band_eV": 0.02}, "ground_state": {"method": "r²SCAN+rVV10", "program": "dft", "energy_above_hull_meV_per_atom": 115, "magnetic_order": "none"}, "notes_on_the_results": {"notes": ["Holes, whose edge lies at the zone-boundary point k = (0.5, −0.5, 0): 3.31 mₑ at 20° from [11−1], 7.57 at 30° from [101] and 58 at 23° from [1−1−1], with a harmonic mean of 6.64. Their density-of-states mass, with all bands and valleys, is 7.67 mₑ. At the edge's own wavevector, the next band lies 0.18 eV lower. Among the states within 0.1 eV of the edge, that vertical distance falls to about 0.02 eV."], "on_the_method": {"known_error": "We have no test on crystals of molecules or on bands as narrow as its electrons' and holes', whose masses depend strongly on the functional, and whose real carriers often hop as small polarons."}}, "run_times": {"this_property": ["r²SCAN+rVV10 single point with band energies, 5 runs (58 atoms, 24 k-points): from 26 s to 46 s (both of those: bands at 320 k-points) on 16 vCPUs, summing to 2.9 min.", "BoltzTraP2, band interpolation and Boltzmann transport (58 atoms, 8 bands, 392 irreducible k-points): 5 s on 4 vCPUs (Intel Xeon).", "Together these used 47 vCPU-minutes."]}}